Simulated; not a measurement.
{"formula": "CoInGaO4", "space_group": "Imma", "property": "orbital make-up of the electronic states", "method": {"name": "r²SCAN+U (U = 2.3 eV on Co), with Löwdin's projections of the states", "program": "our DFT code", "known_error": "In our tests on eleven compounds of Cr to Ni, VASP's U, which acts on other orbitals than our DFT code's, gave the d states 1 to 9 points more of the valence edge, in one made the lowest empty state another band's, and moved the d states' centre up by up to 0.4 eV and the anion's p down by up to 0.6 in the five where those were compared, while another choice of orbitals often changes a share by 10 to 60% of itself."}, "notes": ["Our DFT code projects the states on free atoms' orbitals, made orthogonal by Löwdin's method, and our own script averages over energy, so counts and shares are approximate.", "A shell's centre is the mean energy of the middle 80% of its filled states, over all its element's atoms, and its marks are the means around their 10% and 90% points. Its count includes its share of the bonds, so a formally empty shell has one too.", "What a shell has below the lowest energy that is counted, as in the 2s bands of N, O and F, is left out, so its count can be short.", "Energies are from the valence-band top, and states are counted down to −12 eV, or −17 for In 5s and Ga 4s. A shell may have gaps between its marks, so its centre is a mean and needn't be a level. Weight in a distant band can pull a mark far out, and the centre too.", "The U lowers the filled states of the shell that it acts on and raises the empty ones, so these figures depend on its size.", "The shares of the highest filled and the lowest empty state are means over any states that are degenerate with them. Those within 0.3 eV can differ, since a flatter band nearby can outweigh that state.", "These states are calculated without spin–orbit coupling, which would split In 5p.", "The remaining notes are on the crystal's structure and ground state.", "In our tests on oxides, the gap in r²SCAN with a U missed measured ones by 0.5 eV on average, and was about as often too wide as too narrow.", "r²SCAN+U can choose the wrong magnetic order, or give one to a crystal that really has none."], "caution": "Some of these results are doubtful; see the notes after them.", "values": {"filled_shells": {"Co 3d": {"electrons_per_atom": 7.2, "centre_eV": -2.53, "lower_mark_eV": -5.2, "upper_mark_eV": -0.4}, "In 5s": {"electrons_per_atom": 0.5, "centre_eV": -5.72, "lower_mark_eV": -7.1, "upper_mark_eV": -3.4}, "In 5p": {"electrons_per_atom": 0.7, "centre_eV": -4.2, "lower_mark_eV": -6.2, "upper_mark_eV": -2.3}, "Ga 4s": {"electrons_per_atom": 0.5, "centre_eV": -6.35, "lower_mark_eV": -7.8, "upper_mark_eV": -3.8}, "Ga 4p": {"electrons_per_atom": 0.7, "centre_eV": -4.16, "lower_mark_eV": -5.8, "upper_mark_eV": -2.0}, "O 2p": {"electrons_per_atom": 5.0, "centre_eV": -3.13, "lower_mark_eV": -5.8, "upper_mark_eV": -1.1}}, "shares_within_0.3_eV_of_the_valence_band_top_percent": {"Co 3d": 56, "O 2p": 42, "the rest": 1}, "shares_within_0.3_eV_of_the_conduction_band_bottom_percent": {"In 5s": 24, "Ga 4s": 21, "O 2p": 7, "In 5p": 2, "Ga 4p": 2, "Co 3d": 1, "the rest": 44}, "shares_of_the_highest_filled_state_percent": {"O 2p": 75, "Co 3d": 23, "the rest": 1}, "shares_of_the_lowest_empty_state_percent": {"In 5s": 26, "Ga 4s": 22, "O 2p": 3, "Co 3d": 1, "the rest": 47}}, "structure": {"cell": {"a": 5.998, "b": 6.188, "c": 8.599}, "sites": [["Co", "4c", 0.25, 0.25, 0.25], ["In", "4a", 0, 0, 0], ["Ga", "4e", 0, 0.25, 0.6299], ["O", "8h", 0, 0.0053, 0.2506], ["O", "8i", 0.2498, 0.25, 0.0022]], "relaxed_in": "r²SCAN+U (U = 2.3 eV on Co)", "starting_structure": "a calculated one from the Alexandria database"}, "ground_state": {"method": "r²SCAN+U", "program": "our DFT code", "energy_above_hull_meV_per_atom": 42, "magnetic_order": "antiferromagnetic"}, "notes_on_the_results": {"notes": ["The rest of the states lies in shells that aren't named, such as most elements' outer s, or in no orbital, as between the atoms. At the conduction-band bottom it is so large that the named shells are a poor description. Most metals' empty p shells aren't projected on, so their neighbours' counts and shares take in part of that weight.", "The remaining notes are on the crystal's structure and ground state.", "The electrons with a U may settle in several states, and this is the lowest that a search found in this cell."]}, "run_times": {"this_property": ["Our DFT code, r²SCAN+U single point with density of states (28 atoms, 60 k-points, 630-point k-mesh for the density of states, spin-polarised): 1.7 min on 16 vCPUs (AMD EPYC)."]}}